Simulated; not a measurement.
{"formula": "C30H18N4O6", "space_group": "P1", "property": "electric field gradients and quadrupole couplings", "method": {"name": "r²SCAN+rVV10", "program": "dft", "known_error": "In our tests on 74 crystals, 83 quadrupole couplings of various elements lay typically 10% from the measured ones, and within 25% four times in five, though small ones can be far off."}, "notes": ["The gradients are for atoms at rest. Vzz is the tensor's principal value of largest size. A coupling is the size of eQVzz/h, for the isotope's tabulated quadrupole moment Q (Stone, IAEA, INDC(NDS)-0833, 2021). A site's number counts its element's sites in the structure's order.", "Our tests had no ²H, and no ¹⁴N in a molecule. Where water or a CH₃, NH₃ or NH₄ group turns, a measured coupling is an average, and can be far smaller."], "caution": "Some of these results are doubtful; see the notes after them.", "values": {"sites": {"C1": {"Vzz_1e21_V_per_m2": -3.15, "asymmetry": 0.24}, "C2": {"Vzz_1e21_V_per_m2": 2.85, "asymmetry": 0.24}, "C3": {"Vzz_1e21_V_per_m2": -2.61, "asymmetry": 0.97}, "C4": {"Vzz_1e21_V_per_m2": -3.64, "asymmetry": 0.72}, "C5": {"Vzz_1e21_V_per_m2": 2.44, "asymmetry": 0.37}, "C6": {"Vzz_1e21_V_per_m2": 2.71, "asymmetry": 0.16}, "C7": {"Vzz_1e21_V_per_m2": 3.1, "asymmetry": 0.26}, "C8": {"Vzz_1e21_V_per_m2": 3.87, "asymmetry": 0.22}, "C9": {"Vzz_1e21_V_per_m2": 2.6, "asymmetry": 0.37}, "C10": {"Vzz_1e21_V_per_m2": 3.2, "asymmetry": 0.16}, "C11": {"Vzz_1e21_V_per_m2": 3.07, "asymmetry": 0.26}, "C12": {"Vzz_1e21_V_per_m2": 2.87, "asymmetry": 0.23}, "C13": {"Vzz_1e21_V_per_m2": 3.24, "asymmetry": 0.14}, "C14": {"Vzz_1e21_V_per_m2": 2.71, "asymmetry": 0.16}, "C15": {"Vzz_1e21_V_per_m2": 3.2, "asymmetry": 0.12}, "C16": {"Vzz_1e21_V_per_m2": 2.42, "asymmetry": 0.46}, "C17": {"Vzz_1e21_V_per_m2": 2.64, "asymmetry": 0.27}, "C18": {"Vzz_1e21_V_per_m2": 2.75, "asymmetry": 0.29}, "C19": {"Vzz_1e21_V_per_m2": -3.65, "asymmetry": 0.77}, "C20": {"Vzz_1e21_V_per_m2": 1.43, "asymmetry": 0.6}, "C21": {"Vzz_1e21_V_per_m2": 2.64, "asymmetry": 0.3}, "C22": {"Vzz_1e21_V_per_m2": 2.64, "asymmetry": 0.99}, "C23": {"Vzz_1e21_V_per_m2": 4.07, "asymmetry": 0.22}, "C24": {"Vzz_1e21_V_per_m2": 3.07, "asymmetry": 0.15}, "C25": {"Vzz_1e21_V_per_m2": 3.53, "asymmetry": 0.62}, "C26": {"Vzz_1e21_V_per_m2": 3.41, "asymmetry": 0.64}, "C27": {"Vzz_1e21_V_per_m2": 2.07, "asymmetry": 0.36}, "C28": {"Vzz_1e21_V_per_m2": -3.2, "asymmetry": 0.18}, "C29": {"Vzz_1e21_V_per_m2": 1.4, "asymmetry": 0.75}, "C30": {"Vzz_1e21_V_per_m2": 2.57, "asymmetry": 0.24}, "H1": {"Vzz_1e21_V_per_m2": 2.95, "asymmetry": 0.07, "isotope": "2H", "quadrupole_coupling_size_MHz": 0.204, "highest_NQR_line_MHz": 0.156}, "H2": {"Vzz_1e21_V_per_m2": 2.84, "asymmetry": 0.07, "isotope": "2H", "quadrupole_coupling_size_MHz": 0.197, "highest_NQR_line_MHz": 0.151}, "H3": {"Vzz_1e21_V_per_m2": 2.82, "asymmetry": 0.06, "isotope": "2H", "quadrupole_coupling_size_MHz": 0.195, "highest_NQR_line_MHz": 0.149}, "H4": {"Vzz_1e21_V_per_m2": 2.94, "asymmetry": 0.05, "isotope": "2H", "quadrupole_coupling_size_MHz": 0.203, "highest_NQR_line_MHz": 0.155}, "H5": {"Vzz_1e21_V_per_m2": 2.83, "asymmetry": 0.07, "isotope": "2H", "quadrupole_coupling_size_MHz": 0.196, "highest_NQR_line_MHz": 0.15}, "H6": {"Vzz_1e21_V_per_m2": 2.81, "asymmetry": 0.07, "isotope": "2H", "quadrupole_coupling_size_MHz": 0.194, "highest_NQR_line_MHz": 0.149}, "H7": {"Vzz_1e21_V_per_m2": 2.87, "asymmetry": 0.03, "isotope": "2H", "quadrupole_coupling_size_MHz": 0.198, "highest_NQR_line_MHz": 0.15}, "H8": {"Vzz_1e21_V_per_m2": 2.8, "asymmetry": 0.07, "isotope": "2H", "quadrupole_coupling_size_MHz": 0.193, "highest_NQR_line_MHz": 0.148}, "H9": {"Vzz_1e21_V_per_m2": 2.87, "asymmetry": 0.06, "isotope": "2H", "quadrupole_coupling_size_MHz": 0.198, "highest_NQR_line_MHz": 0.152}, "H10": {"Vzz_1e21_V_per_m2": 2.87, "asymmetry": 0.04, "isotope": "2H", "quadrupole_coupling_size_MHz": 0.198, "highest_NQR_line_MHz": 0.151}, "H11": {"Vzz_1e21_V_per_m2": 2.89, "asymmetry": 0.07, "isotope": "2H", "quadrupole_coupling_size_MHz": 0.2, "highest_NQR_line_MHz": 0.154}, "H12": {"Vzz_1e21_V_per_m2": 2.87, "asymmetry": 0.07, "isotope": "2H", "quadrupole_coupling_size_MHz": 0.198, "highest_NQR_line_MHz": 0.152}, "H13": {"Vzz_1e21_V_per_m2": 2.84, "asymmetry": 0.06, "isotope": "2H", "quadrupole_coupling_size_MHz": 0.196, "highest_NQR_line_MHz": 0.15}, "H14": {"Vzz_1e21_V_per_m2": 2.89, "asymmetry": 0.07, "isotope": "2H", "quadrupole_coupling_size_MHz": 0.199, "highest_NQR_line_MHz": 0.153}, "H15": {"Vzz_1e21_V_per_m2": 2.85, "asymmetry": 0.04, "isotope": "2H", "quadrupole_coupling_size_MHz": 0.197, "highest_NQR_line_MHz": 0.15}, "H16": {"Vzz_1e21_V_per_m2": 2.74, "asymmetry": 0.05, "isotope": "2H", "quadrupole_coupling_size_MHz": 0.189, "highest_NQR_line_MHz": 0.144}, "H17": {"Vzz_1e21_V_per_m2": 2.78, "asymmetry": 0.05, "isotope": "2H", "quadrupole_coupling_size_MHz": 0.192, "highest_NQR_line_MHz": 0.147}, "H18": {"Vzz_1e21_V_per_m2": 2.86, "asymmetry": 0.06, "isotope": "2H", "quadrupole_coupling_size_MHz": 0.198, "highest_NQR_line_MHz": 0.152}, "O1": {"Vzz_1e21_V_per_m2": -22.0, "asymmetry": 0.73, "isotope": "17O", "quadrupole_coupling_size_MHz": 13.6, "highest_NQR_line_MHz": 3.76}, "O2": {"Vzz_1e21_V_per_m2": 17.3, "asymmetry": 0.73, "isotope": "17O", "quadrupole_coupling_size_MHz": 10.7, "highest_NQR_line_MHz": 2.97}, "O3": {"Vzz_1e21_V_per_m2": -22.1, "asymmetry": 0.68, "isotope": "17O", "quadrupole_coupling_size_MHz": 13.7, "highest_NQR_line_MHz": 3.82}, "O4": {"Vzz_1e21_V_per_m2": -22.2, "asymmetry": 0.67, "isotope": "17O", "quadrupole_coupling_size_MHz": 13.8, "highest_NQR_line_MHz": 3.85}, "O5": {"Vzz_1e21_V_per_m2": -21.9, "asymmetry": 0.74, "isotope": "17O", "quadrupole_coupling_size_MHz": 13.5, "highest_NQR_line_MHz": 3.74}, "O6": {"Vzz_1e21_V_per_m2": 17.3, "asymmetry": 0.58, "isotope": "17O", "quadrupole_coupling_size_MHz": 10.7, "highest_NQR_line_MHz": 3.04}, "N1": {"Vzz_1e21_V_per_m2": -2.21, "asymmetry": 0.18, "Vzz_axis": "at 62° to its shortest bond (to O)", "isotope": "14N", "quadrupole_coupling_size_MHz": 1.09, "highest_NQR_line_MHz": 0.87}, "N2": {"Vzz_1e21_V_per_m2": -2.28, "asymmetry": 0.15, "Vzz_axis": "at 61° to its shortest bond (to O)", "isotope": "14N", "quadrupole_coupling_size_MHz": 1.13, "highest_NQR_line_MHz": 0.887}, "N3": {"Vzz_1e21_V_per_m2": -9.01, "asymmetry": 0.08, "Vzz_axis": "at 59° to its shortest bond (to C)", "isotope": "14N", "quadrupole_coupling_size_MHz": 4.45, "highest_NQR_line_MHz": 3.43}, "N4": {"Vzz_1e21_V_per_m2": -9.08, "asymmetry": 0.1, "Vzz_axis": "at 59° to its shortest bond (to C)", "isotope": "14N", "quadrupole_coupling_size_MHz": 4.49, "highest_NQR_line_MHz": 3.47}}}, "structure": {"cell": {"a": 7.187, "b": 7.68, "c": 11.658, "alpha": 96.11, "beta": 105.14, "gamma": 107.3}, "sites": [["C", "1a", 0, 0, 0], ["C", "1a", 0.0221, 0.1655, 0.6167], ["C", "1a", 0.104, 0.673, 0.4633], ["C", "1a", 0.1251, 0.1434, 0.2068], ["C", "1a", 0.142, 0.6171, 0.268], ["C", "1a", 0.1689, 0.1699, 0.4519], ["C", "1a", 0.1905, 0.1931, 0.5773], ["C", "1a", 0.2249, 0.7104, 0.3867], ["C", "1a", 0.321, 0.1893, 0.2894], ["C", "1a", 0.342, 0.2035, 0.4106], ["C", "1a", 0.3179, 0.6712, 0.9311], ["C", "1a", 0.3366, 0.5272, 0.9881], ["C", "1a", 0.4288, 0.0057, 0.9276], ["C", "1a", 0.4482, 0.8561, 0.9849], ["C", "1a", 0.488, 0.5622, 0.1007], ["C", "1a", 0.5618, 0.1828, 0.9784], ["C", "1a", 0.6068, 0.891, 0.0969], ["C", "1a", 0.622, 0.7391, 0.153], ["C", "1a", 0.7225, 0.2144, 0.0855], ["C", "1a", 0.7526, 0.0737, 0.1449], ["C", "1a", 0.7983, 0.0851, 0.41], ["C", "1a", 0.7977, 0.7019, 0.8211], ["C", "1a", 0.8015, 0.8749, 0.7939], ["C", "1a", 0.8242, 0.1092, 0.5323], ["C", "1a", 0.8906, 0.6868, 0.9383], ["C", "1a", 0.905, 0.5471, 0.4195], ["C", "1a", 0.9056, 0.0286, 0.8858], ["C", "1a", 0.9444, 0.4857, 0.234], ["C", "1a", 0.949, 0.1082, 0.2408], ["C", "1a", 0.9691, 0.1171, 0.3662], ["H", "1a", 0.0408, 0.1864, 0.7129], ["H", "1a", 0.2253, 0.6387, 0.2028], ["H", "1a", 0.2035, 0.6467, 0.8439], ["H", "1a", 0.2355, 0.3858, 0.9474], ["H", "1a", 0.3431, 0.233, 0.641], ["H", "1a", 0.3101, 0.9769, 0.8417], ["H", "1a", 0.3794, 0.809, 0.4213], ["H", "1a", 0.4526, 0.2172, 0.2564], ["H", "1a", 0.4921, 0.2449, 0.477], ["H", "1a", 0.5005, 0.4484, 0.146], ["H", "1a", 0.5519, 0.2991, 0.9352], ["H", "1a", 0.6465, 0.045, 0.3452], ["H", "1a", 0.6924, 0.0873, 0.5649], ["H", "1a", 0.7417, 0.764, 0.2378], ["H", "1a", 0.7237, 0.8845, 0.7033], ["H", "1a", 0.8085, 0.5219, 0.4779], ["H", "1a", 0.8853, 0.5524, 0.9604], ["H", "1a", 0.9106, 0.1672, 0.8728], ["O", "1a", 0.0738, 0.7326, 0.6536], ["O", "1a", 0.114, 0.1536, 0.0871], ["O", "1a", 0.364, 0.8726, 0.6261], ["O", "1a", 0.6099, 0.5544, 0.6252], ["O", "1a", 0.7177, 0.3893, 0.7498], ["O", "1a", 0.8689, 0.3913, 0.1178], ["N", "1a", 0.1862, 0.7653, 0.5893], ["N", "1a", 0.7017, 0.5381, 0.7259], ["N", "1a", 0.8266, 0.4533, 0.3054], ["N", "1a", 0.9907, 0.8351, 0.0274]], "relaxed_in": "r²SCAN+rVV10", "starting_structure": "a measured one from the Crystallography Open Database"}, "ground_state": {"method": "r²SCAN+rVV10", "program": "dft", "energy_above_hull_meV_per_atom": 361, "magnetic_order": "none"}, "notes_on_the_results": {"notes": ["By Löwdin's projections, N2's p orbital along the axis of Vzz holds 1.13 electrons, and the two across it 1.06 each on average; N3's p orbital along the axis of Vzz holds 1.60 electrons, and the two across it 1.16 each on average; N4's p orbital along the axis of Vzz holds 1.61 electrons, and the two across it 1.15 each on average. These counts move charge from anions to cations, so they compare only between sites with like neighbours, and to about 0.03 electron. In our tests such counts followed large changes of a gradient, but not always those of about 10%.", "Where the asymmetry is near 1, Vzz's sign and axis say little.", "The remaining notes are on the crystal's structure and ground state.", "Its volume ends 7% smaller than in the measured structure from which it began. The calculation leaves out thermal and zero-point expansion.", "In our tests on crystals of molecules, so narrow a gap in r²SCAN+rVV10 was typically 25 to 40% narrower than HSE06's, which may itself be too narrow."]}, "run_times": {"this_property": ["r²SCAN+rVV10 single point with electric field gradients (58 atoms, 80 k-points): 51 s on 16 vCPUs (AMD EPYC).", "r²SCAN+rVV10 single point (58 atoms, 80 k-points): 68 s on 16 vCPUs (AMD EPYC).", "Together these used 32 vCPU-minutes."]}}